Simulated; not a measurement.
{"formula": "Ca4Al6O13", "space_group": "I-43m", "property": "core-level binding energy in X-ray photoemission", "of": {"line": "O 1s"}, "method": {"name": "HSE06 without the valence electrons' spin–orbit coupling, with a core electron taken out of one atom in a supercell of 46 atoms, and the valence electrons relaxed (ΔSCF)", "program": "dft", "known_error": "In our tests without moments, this calculation in HSE06 missed 25 measured lines of B to Ti by 0.45 eV on average, mostly on the low side."}, "notes": ["The hole leaves the supercell charged. The DFT code adds 0.89 eV for its periodic images, with the electrons' permittivity of 2.6 that it gives in r²SCAN.", "Counted from the valence band's top, an energy tells as much of that top as of the atom's charge, and a spectrum that is counted from the Fermi level would lie higher.", "The sites of O are numbered as the structure lists them, and a value without a site is the mean over its atoms.", "The energies are the calculation's own, with no measured line to set their scale. In the supercell, the DFT code's search for a lower state of the electrons was off. Satellites, vibrations and surfaces are left out.", "The remaining notes are on the crystal's structure and ground state.", "The gap in r²SCAN is typically 20 to 30% too narrow, by our tests."], "caution": "The crystal's structure or ground state is in some doubt; see the notes after the results.", "structure": {"cell": {"a": 8.794}, "sites": [["Ca", "8c", 0.1538, 0.1538, 0.1538], ["Al", "12d", 0.25, 0.5, 0], ["O", "2a", 0, 0, 0], ["O", "24g", 0.1396, 0.1396, 0.41]], "relaxed_in": "r²SCAN", "starting_structure": "a calculated one from the Materials Project"}, "values": {"binding_energy_from_the_valence_band_top_eV": 526.62, "binding_energy_from_the_valence_band_top_by_site_eV": {"O1": 525.41, "O2": 526.72}, "counted_from": "the valence band's top"}, "ground_state": {"method": "r²SCAN", "program": "dft", "energy_above_hull_meV_per_atom": 38, "magnetic_order": "none"}, "notes_on_the_results": {"notes": ["The same calculation in plain r²SCAN gives a mean of 528.10 eV. Part of that difference is the core's own, and alike in all of the element's crystals.", "The remaining notes are on the crystal's structure and ground state.", "Learned potentials relaxed some other structures of this formula and put them higher, and DFT didn't calculate them, so one may still be lower."]}, "run_times": {"this_property": ["HSE06 single point (23 atoms, 16 k-points): 19 s on 16 vCPUs (AMD EPYC).", "r²SCAN DFPT permittivity and Born charges with their ground state (23 atoms, 3×3×3 k-mesh): 48 s on 16 vCPUs (Intel Xeon).", "pydefect, image-charge correction: 2 s on 4 vCPUs (AMD EPYC).", "HSE06 ΔSCF core-level binding energy from a ground state and a spin-polarised core-hole run, 2 runs (46 atoms, 2×2×2 k-mesh): 3.5 to 32 min each on 16 vCPUs.", "r²SCAN single point (23 atoms, 16 k-points): 4 s on 4 vCPUs (AMD EPYC).", "r²SCAN ΔSCF core-level binding energy from a ground state and a spin-polarised core-hole run, 2 runs (46 atoms, 2×2×2 k-mesh): 16 to 23 s each on 16 vCPUs (AMD EPYC).", "Together these used 9.9 vCPU-hours."]}}